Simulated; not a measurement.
{"formula": "CeNi2Al3", "space_group": "P6/mmm", "property": "the elastic constants, and the bulk, shear and Young's moduli, in a hybrid", "method": {"name": "small strains in a hybrid, starting from the crystal as relaxed in r²SCANh", "program": "dft", "run_in": "r²SCANh", "as_run": ["There are no reliable elastic constants in r²SCANh. The change in r²SCAN's energies between the two k-meshes doesn't fit a stress that is linear in the strain, so it can't correct for the coarse k-mesh."], "in_general": "The crystal is strained slightly along each independent direction, in the hybrid that relaxed it and its own magnetic order. Each cell's atoms are relaxed on a coarse k-mesh, and r²SCAN's change of stress on a fine one corrects for that, except in a magnetic or correlated insulator, or where a strain nearly closes r²SCAN's gap. The moduli are Hill's means at 0 K. The DFT code relaxes the crystal and each strained cell's atoms, and gives the stresses. Our own scripts combine them and fit the constants."}, "caution": "Some of these results are doubtful; see the notes after them.", "values": {"bulk_modulus_in_GPa": null, "shear_modulus_in_GPa": null, "Young's_modulus_in_GPa": null}, "structure": {"cell": {"a": 5.316, "c": 4.011}, "sites": [["Ce", "1a", 0, 0, 0], ["Ni", "2c", "1/3", "2/3", 0], ["Al", "3g", 0.5, 0, 0.5]], "relaxed_in": "r²SCANh", "starting_structure": "a calculated one from the Materials Project"}, "notes_on_the_results": {"notes": ["There are no reliable elastic constants in r²SCANh. The change in r²SCAN's energies between the two k-meshes doesn't fit a stress that is linear in the strain, so it can't correct for the coarse k-mesh.", "A linear fit to the stresses all the same gives, in GPa, C₁₁ = 187, C₁₂ = 52.8, C₁₃ = 65.3, C₃₃ = 209, C₄₄ = 78.5 (atoms relaxed under strains of about 2%, x along a and y in the plane of a and b, averaged over magnetic domains). Hill's mean of those gives a bulk modulus of 105 GPa and a shear modulus of 71.1 GPa. These numbers may be far off, and don't count as results."]}, "run_times": {"this_calculation": ["r²SCAN relaxation in a fixed cell for the elastic constants, 14 runs (6 atoms, 2,873 k-points, spin-polarised): from 1.9 min (1 step) to 11 min (3 steps) on 16 vCPUs, summing to 67 min.", "r²SCAN relaxation in a fixed cell for the elastic constants, with its SCF unconverged (6 atoms, 2,873 k-points, spin-polarised): 3.6 min on 16 vCPUs (AMD EPYC).", "r²SCANh relaxation in a fixed cell for the elastic constants, 7 runs (6 atoms, 150 k-points, spin-polarised): from 3.6 min to 8.3 min (both of those: 3 steps) on 16 vCPUs, summing to 37 min.", "r²SCAN single point for the elastic constants, 26 runs (6 atoms, spin-polarised): from 24 s to 73 s (both of those: 150 k-points) on 4 vCPUs (AMD EPYC), summing to 18 min.", "r²SCAN single point for the elastic constants, 14 runs (6 atoms, 2,873 k-points, spin-polarised): 53 s to 5.8 min each on 16 vCPUs, summing to 36 min.", "r²SCAN single point for the elastic constants, with its SCF unconverged (6 atoms, 2,873 k-points, spin-polarised): 4.7 min on 16 vCPUs (AMD EPYC).", "r²SCANh single point for the elastic constants, 6 runs (6 atoms, 175 k-points, spin-polarised): 1.9 to 3.6 min each on 16 vCPUs, summing to 15 min.", "Together these used 45 vCPU-hours."]}}